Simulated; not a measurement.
{"material": "amorphous Ga₀.₉Si₀.₁O₁.₁₃N₀.₂₈ on GaN", "family": "amorphous insulators on GaN and silicon carbide", "design": {"channel": "GaN", "host": "Ga", "guest": "Si", "share": 0.1, "nitrogen": 0.2}, "what": "one periodic stack of amorphous Ga₀.₉Si₀.₁O₁.₁₃N₀.₂₈ and GaN(0001), with two interfaces", "formula": "Ga172H18N138O72Si6", "method": "Quenched from the melt with the learned potential PET-MAD, and partly relaxed in r²SCAN with the channel's inner planes held. The barriers use this stack's line-up, HSE06 edges for the channel, and dielectric-dependent PBE0 edges for the vibrating glass. The channel is two mirrored halves, whose backs are capped with hydrogen and face each other across a gap.", "check_against_measurements": {"summary": "Barriers for holes were compared with 18 photoemission values from three groups, mostly of simple oxides on GaN. A change of insulator within one group's values was 0.63 eV off, against 1.03 eV for predicting no change, but among the metal oxides alone it was hardly better than predicting no change. Barriers for electrons failed the same check (1.6 eV off, no better than no change), and oxynitrides, the interface's own dipole and the other properties are unchecked.", "properties": {"barrier for holes": {"bar": "missed, with an error in a change of 0.63 eV, where 0.5 was allowed and predicting no change gives 1.03", "least_change_taken_as_resolved": "0.65 eV"}}, "failed": {"barrier for electrons": "an error in a change of 1.63 eV, against a bar of 0.50 and 1.60 for predicting no change"}}, "caveats": ["By our own rule, a cell is partly crystallised if its cations' strongest Bragg peak is over half a perfect crystal's. Glassy ones have 0.15 to 0.4 of it, and some lie between.", "The hybrid's gaps of these glasses can miss those of real films by about 2 eV either way. Silica's is 9.9 eV against a measured 8.9 (Afanas'ev and Stesmans, 2000), and MgO's barriers on GaN are 2.3 eV for holes and 0.1 for electrons, against a measured 1.2 and 2.8 (Supardan and colleagues, 2019)."], "caution": "Some of these results are doubtful; see the notes after them.", "against_photoemission": "This very pair wasn't compared. In the check's Ga₂O₃ on GaN, the insulator's conduction edge over the channel's valence edge is 0.38 eV below one group's measured value, and the barrier for holes is within 0.1 eV of one group's measured value. Nitrogen moves the valence edge, and this design may miss by another amount.", "quench_ps": 13.8, "partly_crystallised": false, "strongest_bragg_peak_of_the_cations": 0.17, "barriers_ev": {"electrons": 0.073, "holes": 0.737}, "r2scan_gap_at_one_k_point_ev": 1.779, "largest_force_left_ev_angstrom": 0.031, "structure_from_learned_potential": {"lattice_angstrom": [[9.567, 5.524, 0.0], [-9.567, 5.524, 0.0], [0.0, 0.0, 48.285]], "sites_fractional": [["Ga", 0.008, 0.497, 0.5801], ["Ga", 0.1681, 0.83, 0.5784], ["Ga", 0.0011, 0.9967, 0.5805], ["Ga", 0.1701, 0.3264, 0.5802], ["Ga", 0.3378, 0.6654, 0.5769], ["Ga", 0.3235, 0.1542, 0.5833], ["Ga", 0.5043, 0.502, 0.5825], ["Ga", 0.6713, 0.8372, 0.5793], ["Ga", 0.5022, 0.0016, 0.579], ["Ga", 0.6673, 0.3291, 0.5846], ["Ga", 0.838, 0.6608, 0.5839], ["Ga", 0.8369, 0.1678, 0.5792], ["N", 0.1696, 0.6641, 0.5659], ["N", 0.3335, 0.9989, 0.5668], ["N", 0.1667, 0.161, 0.5668], ["N", 0.3368, 0.4948, 0.5677], ["N", 0.5042, 0.8357, 0.5665], ["N", 0.4969, 0.3278, 0.5715], ["N", 0.6716, 0.6666, 0.5688], ["N", 0.837, 0.9999, 0.5669], ["N", 0.6698, 0.1693, 0.5674], ["N", 0.8343, 0.4931, 0.5689], ["N", 0.9983, 0.8288, 0.5681], ["N", 0.0068, 0.3313, 0.5667], ["Ga", 0.1662, 0.666, 0.5262], ["Ga", 0.3332, 0.0007, 0.5269], ["Ga", 0.1669, 0.1657, 0.527], ["Ga", 0.3338, 0.4982, 0.527], ["Ga", 0.5011, 0.8344, 0.5264], ["Ga", 0.4996, 0.332, 0.5289], ["Ga", 0.6678, 0.6663, 0.5279], ["Ga", 0.8341, 0.0002, 0.5268], ["Ga", 0.6674, 0.1683, 0.5272], ["Ga", 0.8328, 0.4988, 0.5282], ["Ga", 0.9987, 0.8322, 0.5275], ["Ga", 0.0012, 0.3334, 0.5268], ["N", 0.0, 0.5, 0.514], ["N", 0.1667, 0.8333, 0.514], ["N", 0.0, 0.0, 0.514], ["N", 0.1667, 0.3333, 0.514], ["N", 0.3333, 0.6667, 0.514], ["N", 0.3333, 0.1667, 0.514], ["N", 0.5, 0.5, 0.514], ["N", 0.6667, 0.8333, 0.514], ["N", 0.5, 0.0, 0.514], ["N", 0.6667, 0.3333, 0.514], ["N", 0.8333, 0.6667, 0.514], ["N", 0.8333, 0.1667, 0.514], ["Ga", 0.0, 0.5, 0.4735], ["Ga", 0.1667, 0.8333, 0.4735], ["Ga", 0.0, 0.0, 0.4735], ["Ga", 0.1667, 0.3333, 0.4735], ["Ga", 0.3333, 0.6667, 0.4735], ["Ga", 0.3333, 0.1667, 0.4735], ["Ga", 0.5, 0.5, 0.4735], ["Ga", 0.6667, 0.8333, 0.4735], ["Ga", 0.5, 0.0, 0.4735], ["Ga", 0.6667, 0.3333, 0.4735], ["Ga", 0.8333, 0.6667, 0.4735], ["Ga", 0.8333, 0.1667, 0.4735], ["N", 0.1667, 0.6667, 0.4602], ["N", 0.3333, 1.0, 0.4602], ["N", 0.1667, 0.1667, 0.4602], ["N", 0.3333, 0.5, 0.4602], ["N", 0.5, 0.8333, 0.4602], ["N", 0.5, 0.3333, 0.4602], ["N", 0.6667, 0.6667, 0.4602], ["N", 0.8333, 1.0, 0.4602], ["N", 0.6667, 0.1667, 0.4602], ["N", 0.8333, 0.5, 0.4602], ["N", 0.0, 0.8333, 0.4602], ["N", 1.0, 0.3333, 0.4602], ["Ga", 0.1667, 0.6667, 0.4197], ["Ga", 0.3333, 1.0, 0.4197], ["Ga", 0.1667, 0.1667, 0.4197], ["Ga", 0.3333, 0.5, 0.4197], ["Ga", 0.5, 0.8333, 0.4197], ["Ga", 0.5, 0.3333, 0.4197], ["Ga", 0.6667, 0.6667, 0.4197], ["Ga", 0.8333, 1.0, 0.4197], ["Ga", 0.6667, 0.1667, 0.4197], ["Ga", 0.8333, 0.5, 0.4197], ["Ga", 0.0, 0.8333, 0.4197], ["Ga", 1.0, 0.3333, 0.4197], ["N", 0.0, 0.5, 0.4065], ["N", 0.1667, 0.8333, 0.4065], ["N", 0.0, 0.0, 0.4065], ["N", 0.1667, 0.3333, 0.4065], ["N", 0.3333, 0.6667, 0.4065], ["N", 0.3333, 0.1667, 0.4065], ["N", 0.5, 0.5, 0.4065], ["N", 0.6667, 0.8333, 0.4065], ["N", 0.5, 0.0, 0.4065], ["N", 0.6667, 0.3333, 0.4065], ["N", 0.8333, 0.6667, 0.4065], ["N", 0.8333, 0.1667, 0.4065], ["Ga", 0.0, 0.5, 0.3659], ["Ga", 0.1667, 0.8333, 0.3659], ["Ga", 0.0, 0.0, 0.3659], ["Ga", 0.1667, 0.3333, 0.3659], ["Ga", 0.3333, 0.6667, 0.3659], ["Ga", 0.3333, 0.1667, 0.3659], ["Ga", 0.5, 0.5, 0.3659], ["Ga", 0.6667, 0.8333, 0.3659], ["Ga", 0.5, 0.0, 0.3659], ["Ga", 0.6667, 0.3333, 0.3659], ["Ga", 0.8333, 0.6667, 0.3659], ["Ga", 0.8333, 0.1667, 0.3659], ["N", 0.1667, 0.6667, 0.3527], ["N", 0.3333, 1.0, 0.3527], ["N", 0.1667, 0.1667, 0.3527], ["N", 0.3333, 0.5, 0.3527], ["N", 0.5, 0.8333, 0.3527], ["N", 0.5, 0.3333, 0.3527], ["N", 0.6667, 0.6667, 0.3527], ["N", 0.8333, 1.0, 0.3527], ["N", 0.6667, 0.1667, 0.3527], ["N", 0.8333, 0.5, 0.3527], ["N", 0.0, 0.8333, 0.3527], ["N", 1.0, 0.3333, 0.3527], ["H", 0.3333, 1.0, 0.3315], ["H", 0.1667, 0.1667, 0.3315], ["H", 0.3333, 0.5, 0.3315], ["H", 0.5, 0.8333, 0.3315], ["H", 0.6667, 0.6667, 0.3315], ["H", 0.6667, 0.1667, 0.3315], ["H", 0.8333, 0.5, 0.3315], ["H", 0.0, 0.8333, 0.3315], ["H", 1.0, 0.3333, 0.3315], ["Ga", 0.9998, 0.5041, 0.0009], ["Ga", 0.1699, 0.8377, 0.999], ["Ga", 0.0026, 0.003, 0.0005], ["Ga", 0.1676, 0.3353, 0.9999], ["Ga", 0.3348, 0.671, 0.0024], ["Ga", 0.3338, 0.1656, 0.9963], ["Ga", 0.5052, 0.5014, 0.9991], ["Ga", 0.6651, 0.8306, 0.9995], ["Ga", 0.5034, 0.0034, 0.003], ["Ga", 0.6664, 0.3328, 0.0001], ["Ga", 0.8355, 0.674, 0.9998], ["Ga", 0.8378, 0.1702, 0.0011], ["N", 0.1665, 0.6696, 0.0143], ["N", 0.3353, 0.0035, 0.0133], ["N", 0.1694, 0.1698, 0.0124], ["N", 0.3359, 0.5013, 0.0126], ["N", 0.5036, 0.835, 0.0141], ["N", 0.4985, 0.331, 0.0126], ["N", 0.6689, 0.6688, 0.0139], ["N", 0.8324, 0.9992, 0.0125], ["N", 0.6717, 0.17, 0.0141], ["N", 0.8316, 0.5029, 0.0124], ["N", 0.004, 0.8383, 0.0137], ["N", 0.0019, 0.3375, 0.0138], ["Ga", 0.1664, 0.6676, 0.0541], ["Ga", 0.3325, 0.0008, 0.0535], ["Ga", 0.168, 0.1672, 0.0531], ["Ga", 0.334, 0.4997, 0.0534], ["Ga", 0.501, 0.8333, 0.0543], ["Ga", 0.4989, 0.3323, 0.053], ["Ga", 0.6669, 0.6667, 0.0537], ["Ga", 0.833, 0.9993, 0.0534], ["Ga", 0.6677, 0.1677, 0.0543], ["Ga", 0.8328, 0.5006, 0.0534], ["Ga", 0.0009, 0.834, 0.0537], ["Ga", 0.0007, 0.3342, 0.0539], ["N", 0.0, 0.5, 0.067], ["N", 0.1667, 0.8333, 0.067], ["N", 0.0, 0.0, 0.067], ["N", 0.1667, 0.3333, 0.067], ["N", 0.3333, 0.6667, 0.067], ["N", 0.3333, 0.1667, 0.067], ["N", 0.5, 0.5, 0.067], ["N", 0.6667, 0.8333, 0.067], ["N", 0.5, 0.0, 0.067], ["N", 0.6667, 0.3333, 0.067], ["N", 0.8333, 0.6667, 0.067], ["N", 0.8333, 0.1667, 0.067], ["Ga", 0.0, 0.5, 0.1076], ["Ga", 0.1667, 0.8333, 0.1076], ["Ga", 0.0, 0.0, 0.1076], ["Ga", 0.1667, 0.3333, 0.1076], ["Ga", 0.3333, 0.6667, 0.1076], ["Ga", 0.3333, 0.1667, 0.1076], ["Ga", 0.5, 0.5, 0.1076], ["Ga", 0.6667, 0.8333, 0.1076], ["Ga", 0.5, 0.0, 0.1076], ["Ga", 0.6667, 0.3333, 0.1076], ["Ga", 0.8333, 0.6667, 0.1076], ["Ga", 0.8333, 0.1667, 0.1076], ["N", 0.1667, 0.6667, 0.1208], ["N", 0.3333, 1.0, 0.1208], ["N", 0.1667, 0.1667, 0.1208], ["N", 0.3333, 0.5, 0.1208], ["N", 0.5, 0.8333, 0.1208], ["N", 0.5, 0.3333, 0.1208], ["N", 0.6667, 0.6667, 0.1208], ["N", 0.8333, 1.0, 0.1208], ["N", 0.6667, 0.1667, 0.1208], ["N", 0.8333, 0.5, 0.1208], ["N", 0.0, 0.8333, 0.1208], ["N", 1.0, 0.3333, 0.1208], ["Ga", 0.1667, 0.6667, 0.1614], ["Ga", 0.3333, 1.0, 0.1614], ["Ga", 0.1667, 0.1667, 0.1614], ["Ga", 0.3333, 0.5, 0.1614], ["Ga", 0.5, 0.8333, 0.1614], ["Ga", 0.5, 0.3333, 0.1614], ["Ga", 0.6667, 0.6667, 0.1614], ["Ga", 0.8333, 1.0, 0.1614], ["Ga", 0.6667, 0.1667, 0.1614], ["Ga", 0.8333, 0.5, 0.1614], ["Ga", 0.0, 0.8333, 0.1614], ["Ga", 1.0, 0.3333, 0.1614], ["N", 0.0, 0.5, 0.1746], ["N", 0.1667, 0.8333, 0.1746], ["N", 0.0, 0.0, 0.1746], ["N", 0.1667, 0.3333, 0.1746], ["N", 0.3333, 0.6667, 0.1746], ["N", 0.3333, 0.1667, 0.1746], ["N", 0.5, 0.5, 0.1746], ["N", 0.6667, 0.8333, 0.1746], ["N", 0.5, 0.0, 0.1746], ["N", 0.6667, 0.3333, 0.1746], ["N", 0.8333, 0.6667, 0.1746], ["N", 0.8333, 0.1667, 0.1746], ["Ga", 0.0, 0.5, 0.2152], ["Ga", 0.1667, 0.8333, 0.2152], ["Ga", 0.0, 0.0, 0.2152], ["Ga", 0.1667, 0.3333, 0.2152], ["Ga", 0.3333, 0.6667, 0.2152], ["Ga", 0.3333, 0.1667, 0.2152], ["Ga", 0.5, 0.5, 0.2152], ["Ga", 0.6667, 0.8333, 0.2152], ["Ga", 0.5, 0.0, 0.2152], ["Ga", 0.6667, 0.3333, 0.2152], ["Ga", 0.8333, 0.6667, 0.2152], ["Ga", 0.8333, 0.1667, 0.2152], ["N", 0.1667, 0.6667, 0.2284], ["N", 0.3333, 1.0, 0.2284], ["N", 0.1667, 0.1667, 0.2284], ["N", 0.3333, 0.5, 0.2284], ["N", 0.5, 0.8333, 0.2284], ["N", 0.5, 0.3333, 0.2284], ["N", 0.6667, 0.6667, 0.2284], ["N", 0.8333, 1.0, 0.2284], ["N", 0.6667, 0.1667, 0.2284], ["N", 0.8333, 0.5, 0.2284], ["N", 0.0, 0.8333, 0.2284], ["N", 1.0, 0.3333, 0.2284], ["H", 0.3333, 1.0, 0.2495], ["H", 0.1667, 0.1667, 0.2495], ["H", 0.3333, 0.5, 0.2495], ["H", 0.5, 0.8333, 0.2495], ["H", 0.6667, 0.6667, 0.2495], ["H", 0.6667, 0.1667, 0.2495], ["H", 0.8333, 0.5, 0.2495], ["H", 0.0, 0.8333, 0.2495], ["H", 1.0, 0.3333, 0.2495], ["O", 0.8909, 0.2754, 0.8108], ["O", 0.9237, 0.4092, 0.6676], ["O", 0.08, 0.8777, 0.6642], ["N", 0.18, 0.847, 0.9596], ["O", 0.2374, 0.2805, 0.732], ["O", 0.0348, 0.8937, 0.9183], ["O", 0.6473, 0.2978, 0.9617], ["O", 0.0142, 0.5273, 0.9622], ["O", 0.9936, 0.314, 0.9089], ["O", 0.7995, 0.8542, 0.6627], ["O", 0.1369, 0.6245, 0.6974], ["Ga", 0.8286, 0.0125, 0.6375], ["Ga", 0.5881, 0.7512, 0.7898], ["O", 0.7382, 0.5026, 0.7324], ["N", 0.0685, 0.1485, 0.7918], ["Ga", 0.1834, 0.418, 0.7347], ["O", 0.8817, 0.1539, 0.8662], ["Ga", 0.7262, 0.766, 0.8526], ["Si", 0.9552, 0.7831, 0.8285], ["Ga", 0.0409, 0.3148, 0.7908], ["N", 0.4147, 0.8752, 0.9122], ["O", 0.478, 0.9605, 0.8512], ["N", 0.0362, 0.493, 0.6192], ["Ga", 0.1748, 0.5189, 0.9505], ["Ga", 0.9862, 0.1887, 0.939], ["Ga", 0.4891, 0.8045, 0.8473], ["O", 0.1382, 0.3449, 0.9615], ["Ga", 0.1793, 0.6474, 0.8479], ["Ga", 0.6707, 0.3132, 0.741], ["Ga", 0.5027, 0.3345, 0.9468], ["O", 0.1819, 0.7988, 0.8695], ["O", 0.3525, 0.6675, 0.6149], ["Ga", 0.8621, 0.8654, 0.9393], ["Ga", 0.726, 0.4812, 0.84], ["O", 0.6641, 0.7973, 0.9607], ["O", 0.1798, 0.2605, 0.8524], ["O", 0.8987, 0.6167, 0.8272], ["Si", 0.5759, 0.15, 0.6399], ["O", 0.3434, 0.3403, 0.7915], ["O", 0.4654, 0.6777, 0.669], ["Ga", 0.748, 0.0325, 0.8922], ["Ga", 0.9054, 0.9613, 0.7863], ["O", 0.4325, 0.1126, 0.6584], ["O", 0.9453, 0.829, 0.861], ["N", 0.5847, 0.5917, 0.7707], ["O", 0.2476, 0.0993, 0.62], ["N", 0.701, 0.3076, 0.8552], ["Ga", 0.2319, 0.2068, 0.8218], ["N", 0.5417, 0.5072, 0.9612], ["Ga", 0.5156, 0.1433, 0.8396], ["O", 0.2183, 0.1624, 0.6682], ["Ga", 0.6561, 0.5418, 0.7015], ["N", 0.8319, 0.6256, 0.6227], ["O", 0.5674, 0.7241, 0.8269], ["Si", 0.063, 0.4642, 0.6875], ["Ga", 0.1064, 0.8619, 0.7742], ["Ga", 0.3481, 0.861, 0.9478], ["Si", 0.5156, 0.4273, 0.7865], ["N", 0.1613, 0.4679, 0.7709], ["Ga", 0.3696, 0.6939, 0.9038], ["Ga", 0.3635, 0.4864, 0.6816], ["O", 0.0036, 0.0246, 0.9614], ["O", 0.1833, 0.5829, 0.9153], ["Ga", 0.5158, 0.704, 0.6331], ["O", 0.7241, 0.9468, 0.7824], ["Ga", 0.254, 0.6594, 0.7784], ["Ga", 0.6326, 0.4829, 0.6426], ["O", 0.9893, 0.0044, 0.6195], ["O", 0.6561, 0.865, 0.8718], ["Ga", 0.0311, 0.7853, 0.8889], ["Ga", 0.3433, 0.9405, 0.7341], ["Ga", 0.78, 0.8775, 0.7005], ["O", 0.7738, 0.584, 0.672], ["Si", 0.5816, 0.6495, 0.942], ["O", 0.8356, 0.8258, 0.8182], ["O", 0.8734, 0.7159, 0.9622], ["O", 0.4306, 0.1305, 0.8774], ["Ga", 0.4318, 0.1245, 0.7847], ["Ga", 0.1989, 0.6644, 0.6319], ["Ga", 0.6683, 0.1499, 0.9484], ["Ga", 0.8694, 0.2975, 0.8466], ["N", 0.6774, 0.7099, 0.7199], ["O", 0.3405, 0.6624, 0.8659], ["Ga", 0.0082, 0.483, 0.8993], ["Ga", 0.9573, 0.1664, 0.6969], ["O", 0.7187, 0.6999, 0.9198], ["Ga", 0.0129, 0.6891, 0.9464], ["Ga", 0.4969, 0.6444, 0.7386], ["O", 0.4954, 0.0382, 0.6156], ["Ga", 0.8698, 0.4762, 0.6365], ["N", 0.4914, 0.4105, 0.6801], ["O", 0.3634, 0.1431, 0.8204], ["O", 0.1738, 0.8092, 0.6158], ["N", 0.9295, 0.8313, 0.7639], ["Ga", 0.7416, 0.5637, 0.9028], ["Ga", 0.3641, 0.9398, 0.8821], ["Ga", 0.1687, 0.0599, 0.9383], ["O", 0.1852, 0.4611, 0.6652], ["Ga", 0.4175, 0.2124, 0.6886], ["O", 0.5908, 0.4423, 0.8153], ["Ga", 0.6101, 0.2476, 0.8908], ["O", 0.2976, 0.8018, 0.6582], ["Si", 0.13, 0.1434, 0.6376], ["O", 0.6028, 0.383, 0.9117], ["O", 0.6617, 0.1025, 0.6602], ["Ga", 0.1213, 0.0088, 0.6925], ["N", 0.6666, 0.3282, 0.6275], ["O", 0.5316, 0.3098, 0.767], ["N", 0.0246, 0.3412, 0.7118], ["O", 0.4443, 0.8967, 0.7083], ["O", 0.165, 0.2894, 0.6189], ["N", 0.3376, 0.1717, 0.9566], ["O", 0.1218, 0.1754, 0.9148], ["O", 0.2118, 0.7909, 0.7577], ["O", 0.8475, 0.1745, 0.6168], ["Ga", 0.0676, 0.2244, 0.8822], ["Ga", 0.7697, 0.6724, 0.7515], ["Ga", 0.3326, 0.7218, 0.6903], ["O", 0.769, 0.2373, 0.755], ["O", 0.9736, 0.0066, 0.7096], ["O", 0.3278, 0.6817, 0.9641], ["O", 0.2862, 0.0428, 0.7096], ["N", 0.3433, 0.567, 0.7154], ["O", 0.4883, 0.0359, 0.7583], ["O", 0.5237, 0.5398, 0.6217], ["O", 0.2687, 0.7068, 0.8153], ["O", 0.8407, 0.0095, 0.921], ["Ga", 0.2125, 0.1962, 0.7641], ["O", 0.5799, 0.1241, 0.8053], ["Ga", 0.0184, 0.3219, 0.6373], ["O", 0.7575, 0.0336, 0.7056], ["O", 0.4557, 0.6156, 0.9212], ["Ga", 0.6101, 0.0636, 0.6969], ["O", 0.68, 0.1475, 0.9095], ["O", 0.6676, 0.8616, 0.6179], ["Ga", 0.8945, 0.7593, 0.6518], ["O", 0.5789, 0.2125, 0.7084], ["O", 0.518, 0.9961, 0.9647], ["O", 0.4466, 0.7379, 0.7668], ["O", 0.253, 0.0509, 0.7669], ["Ga", 0.2622, 0.948, 0.643], ["O", 0.0265, 0.477, 0.8604], ["N", 0.9866, 0.1566, 0.6582], ["O", 0.8369, 0.1786, 0.9623], ["N", 0.9327, 0.6047, 0.9081], ["O", 0.695, 0.5912, 0.8664], ["Ga", 0.6678, 0.0857, 0.7764], ["O", 0.1003, 0.8701, 0.8127]]}, "structure_after_r2scan": {"lattice_angstrom": [[9.567, 5.524, 0.0], [-9.567, 5.524, 0.0], [0.0, 0.0, 48.285]], "sites_fractional": [["Ga", 0.0053, 0.4973, 0.5803], ["Ga", 0.1661, 0.8311, 0.5786], ["Ga", 0.9986, 0.9978, 0.5808], ["Ga", 0.1681, 0.3272, 0.5804], ["Ga", 0.3352, 0.6664, 0.5773], ["Ga", 0.3207, 0.1546, 0.5836], ["Ga", 0.5021, 0.5031, 0.5828], ["Ga", 0.669, 0.8378, 0.5796], ["Ga", 0.5001, 0.0026, 0.5793], ["Ga", 0.6639, 0.3294, 0.5849], ["Ga", 0.8357, 0.6619, 0.5842], ["Ga", 0.8346, 0.1685, 0.5793], ["N", 0.1674, 0.6649, 0.566], ["N", 0.3314, 0.9998, 0.567], ["N", 0.1645, 0.1617, 0.567], ["N", 0.3348, 0.496, 0.5679], ["N", 0.5019, 0.8365, 0.5667], ["N", 0.4946, 0.3288, 0.5716], ["N", 0.6696, 0.6675, 0.5689], ["N", 0.8348, 0.0006, 0.567], ["N", 0.6677, 0.1703, 0.5675], ["N", 0.8318, 0.4938, 0.5691], ["N", 0.9965, 0.83, 0.5683], ["N", 0.0051, 0.332, 0.5668], ["Ga", 0.1661, 0.6662, 0.5263], ["Ga", 0.333, 0.0008, 0.5271], ["Ga", 0.1667, 0.1658, 0.5271], ["Ga", 0.3336, 0.4984, 0.5272], ["Ga", 0.5009, 0.8346, 0.5266], ["Ga", 0.4992, 0.3321, 0.529], ["Ga", 0.6677, 0.6666, 0.5281], ["Ga", 0.8339, 0.0003, 0.527], ["Ga", 0.6671, 0.1684, 0.5274], ["Ga", 0.8324, 0.4988, 0.5283], ["Ga", 0.9984, 0.8324, 0.5277], ["Ga", 0.0011, 0.3335, 0.527], ["N", 0.0, 0.5, 0.514], ["N", 0.1667, 0.8333, 0.514], ["N", 0.0, 0.0, 0.514], ["N", 0.1667, 0.3333, 0.514], ["N", 0.3333, 0.6667, 0.514], ["N", 0.3333, 0.1667, 0.514], ["N", 0.5, 0.5, 0.514], ["N", 0.6667, 0.8333, 0.514], ["N", 0.5, 0.0, 0.514], ["N", 0.6667, 0.3333, 0.514], ["N", 0.8333, 0.6667, 0.514], ["N", 0.8333, 0.1667, 0.514], ["Ga", 0.0, 0.5, 0.4735], ["Ga", 0.1667, 0.8333, 0.4735], ["Ga", 0.0, 0.0, 0.4735], ["Ga", 0.1667, 0.3333, 0.4735], ["Ga", 0.3333, 0.6667, 0.4735], ["Ga", 0.3333, 0.1667, 0.4735], ["Ga", 0.5, 0.5, 0.4735], ["Ga", 0.6667, 0.8333, 0.4735], ["Ga", 0.5, 0.0, 0.4735], ["Ga", 0.6667, 0.3333, 0.4735], ["Ga", 0.8333, 0.6667, 0.4735], ["Ga", 0.8333, 0.1667, 0.4735], ["N", 0.1667, 0.6667, 0.4602], ["N", 0.3333, 1.0, 0.4602], ["N", 0.1667, 0.1667, 0.4602], ["N", 0.3333, 0.5, 0.4602], ["N", 0.5, 0.8333, 0.4602], ["N", 0.5, 0.3333, 0.4602], ["N", 0.6667, 0.6667, 0.4602], ["N", 0.8333, 1.0, 0.4602], ["N", 0.6667, 0.1667, 0.4602], ["N", 0.8333, 0.5, 0.4602], ["N", 0.0, 0.8333, 0.4602], ["N", 1.0, 0.3333, 0.4602], ["Ga", 0.1667, 0.6667, 0.4197], ["Ga", 0.3333, 1.0, 0.4197], ["Ga", 0.1667, 0.1667, 0.4197], ["Ga", 0.3333, 0.5, 0.4197], ["Ga", 0.5, 0.8333, 0.4197], ["Ga", 0.5, 0.3333, 0.4197], ["Ga", 0.6667, 0.6667, 0.4197], ["Ga", 0.8333, 1.0, 0.4197], ["Ga", 0.6667, 0.1667, 0.4197], ["Ga", 0.8333, 0.5, 0.4197], ["Ga", 0.0, 0.8333, 0.4197], ["Ga", 1.0, 0.3333, 0.4197], ["N", 0.0, 0.5, 0.4065], ["N", 0.1667, 0.8333, 0.4065], ["N", 0.0, 0.0, 0.4065], ["N", 0.1667, 0.3333, 0.4065], ["N", 0.3333, 0.6667, 0.4065], ["N", 0.3333, 0.1667, 0.4065], ["N", 0.5, 0.5, 0.4065], ["N", 0.6667, 0.8333, 0.4065], ["N", 0.5, 0.0, 0.4065], ["N", 0.6667, 0.3333, 0.4065], ["N", 0.8333, 0.6667, 0.4065], ["N", 0.8333, 0.1667, 0.4065], ["Ga", 0.0, 0.5, 0.3659], ["Ga", 0.1667, 0.8333, 0.3659], ["Ga", 0.0, 0.0, 0.3659], ["Ga", 0.1667, 0.3333, 0.3659], ["Ga", 0.3333, 0.6667, 0.3659], ["Ga", 0.3333, 0.1667, 0.3659], ["Ga", 0.5, 0.5, 0.3659], ["Ga", 0.6667, 0.8333, 0.3659], ["Ga", 0.5, 0.0, 0.3659], ["Ga", 0.6667, 0.3333, 0.3659], ["Ga", 0.8333, 0.6667, 0.3659], ["Ga", 0.8333, 0.1667, 0.3659], ["N", 0.1667, 0.6667, 0.3527], ["N", 0.3333, 1.0, 0.3527], ["N", 0.1667, 0.1667, 0.3527], ["N", 0.3333, 0.5, 0.3527], ["N", 0.5, 0.8333, 0.3527], ["N", 0.5, 0.3333, 0.3527], ["N", 0.6667, 0.6667, 0.3527], ["N", 0.8333, 1.0, 0.3527], ["N", 0.6667, 0.1667, 0.3527], ["N", 0.8333, 0.5, 0.3527], ["N", 0.0, 0.8333, 0.3527], ["N", 1.0, 0.3333, 0.3527], ["H", 0.3333, 1.0, 0.3315], ["H", 0.1667, 0.1667, 0.3315], ["H", 0.3333, 0.5, 0.3315], ["H", 0.5, 0.8333, 0.3315], ["H", 0.6667, 0.6667, 0.3315], ["H", 0.6667, 0.1667, 0.3315], ["H", 0.8333, 0.5, 0.3315], ["H", 0.0, 0.8333, 0.3315], ["H", 1.0, 0.3333, 0.3315], ["Ga", 0.9987, 0.5034, 0.0012], ["Ga", 0.1691, 0.8368, 0.9988], ["Ga", 0.0015, 0.0025, 0.0005], ["Ga", 0.1662, 0.3345, 0.0], ["Ga", 0.3337, 0.6699, 0.0024], ["Ga", 0.3326, 0.1654, 0.9962], ["Ga", 0.5048, 0.5015, 0.9991], ["Ga", 0.664, 0.8299, 0.9996], ["Ga", 0.5021, 0.0024, 0.0029], ["Ga", 0.6653, 0.3324, 0.0002], ["Ga", 0.8347, 0.6738, 0.9999], ["Ga", 0.8362, 0.1696, 0.0012], ["N", 0.1658, 0.6689, 0.0144], ["N", 0.3344, 0.003, 0.0132], ["N", 0.1684, 0.1693, 0.0125], ["N", 0.3351, 0.5006, 0.0126], ["N", 0.5026, 0.8343, 0.0141], ["N", 0.4978, 0.3309, 0.0126], ["N", 0.6684, 0.6688, 0.014], ["N", 0.8314, 0.9988, 0.0125], ["N", 0.6703, 0.1695, 0.0141], ["N", 0.8306, 0.5027, 0.0124], ["N", 0.0037, 0.8382, 0.0136], ["N", 0.0006, 0.3367, 0.0139], ["Ga", 0.1664, 0.6676, 0.0541], ["Ga", 0.3324, 0.0007, 0.0534], ["Ga", 0.1678, 0.1672, 0.0532], ["Ga", 0.3338, 0.4996, 0.0534], ["Ga", 0.5009, 0.8333, 0.0543], ["Ga", 0.4988, 0.3323, 0.053], ["Ga", 0.6669, 0.6667, 0.0538], ["Ga", 0.8329, 0.9992, 0.0535], ["Ga", 0.6674, 0.1676, 0.0543], ["Ga", 0.8326, 0.5006, 0.0534], ["Ga", 0.001, 0.834, 0.0536], ["Ga", 0.0005, 0.3341, 0.054], ["N", 0.0, 0.5, 0.067], ["N", 0.1667, 0.8333, 0.067], ["N", 0.0, 0.0, 0.067], ["N", 0.1667, 0.3333, 0.067], ["N", 0.3333, 0.6667, 0.067], ["N", 0.3333, 0.1667, 0.067], ["N", 0.5, 0.5, 0.067], ["N", 0.6667, 0.8333, 0.067], ["N", 0.5, 0.0, 0.067], ["N", 0.6667, 0.3333, 0.067], ["N", 0.8333, 0.6667, 0.067], ["N", 0.8333, 0.1667, 0.067], ["Ga", 0.0, 0.5, 0.1076], ["Ga", 0.1667, 0.8333, 0.1076], ["Ga", 0.0, 0.0, 0.1076], ["Ga", 0.1667, 0.3333, 0.1076], ["Ga", 0.3333, 0.6667, 0.1076], ["Ga", 0.3333, 0.1667, 0.1076], ["Ga", 0.5, 0.5, 0.1076], ["Ga", 0.6667, 0.8333, 0.1076], ["Ga", 0.5, 0.0, 0.1076], ["Ga", 0.6667, 0.3333, 0.1076], ["Ga", 0.8333, 0.6667, 0.1076], ["Ga", 0.8333, 0.1667, 0.1076], ["N", 0.1667, 0.6667, 0.1208], ["N", 0.3333, 1.0, 0.1208], ["N", 0.1667, 0.1667, 0.1208], ["N", 0.3333, 0.5, 0.1208], ["N", 0.5, 0.8333, 0.1208], ["N", 0.5, 0.3333, 0.1208], ["N", 0.6667, 0.6667, 0.1208], ["N", 0.8333, 1.0, 0.1208], ["N", 0.6667, 0.1667, 0.1208], ["N", 0.8333, 0.5, 0.1208], ["N", 0.0, 0.8333, 0.1208], ["N", 1.0, 0.3333, 0.1208], ["Ga", 0.1667, 0.6667, 0.1614], ["Ga", 0.3333, 1.0, 0.1614], ["Ga", 0.1667, 0.1667, 0.1614], ["Ga", 0.3333, 0.5, 0.1614], ["Ga", 0.5, 0.8333, 0.1614], ["Ga", 0.5, 0.3333, 0.1614], ["Ga", 0.6667, 0.6667, 0.1614], ["Ga", 0.8333, 1.0, 0.1614], ["Ga", 0.6667, 0.1667, 0.1614], ["Ga", 0.8333, 0.5, 0.1614], ["Ga", 0.0, 0.8333, 0.1614], ["Ga", 1.0, 0.3333, 0.1614], ["N", 0.0, 0.5, 0.1746], ["N", 0.1667, 0.8333, 0.1746], ["N", 0.0, 0.0, 0.1746], ["N", 0.1667, 0.3333, 0.1746], ["N", 0.3333, 0.6667, 0.1746], ["N", 0.3333, 0.1667, 0.1746], ["N", 0.5, 0.5, 0.1746], ["N", 0.6667, 0.8333, 0.1746], ["N", 0.5, 0.0, 0.1746], ["N", 0.6667, 0.3333, 0.1746], ["N", 0.8333, 0.6667, 0.1746], ["N", 0.8333, 0.1667, 0.1746], ["Ga", 0.0, 0.5, 0.2152], ["Ga", 0.1667, 0.8333, 0.2152], ["Ga", 0.0, 0.0, 0.2152], ["Ga", 0.1667, 0.3333, 0.2152], ["Ga", 0.3333, 0.6667, 0.2152], ["Ga", 0.3333, 0.1667, 0.2152], ["Ga", 0.5, 0.5, 0.2152], ["Ga", 0.6667, 0.8333, 0.2152], ["Ga", 0.5, 0.0, 0.2152], ["Ga", 0.6667, 0.3333, 0.2152], ["Ga", 0.8333, 0.6667, 0.2152], ["Ga", 0.8333, 0.1667, 0.2152], ["N", 0.1667, 0.6667, 0.2284], ["N", 0.3333, 1.0, 0.2284], ["N", 0.1667, 0.1667, 0.2284], ["N", 0.3333, 0.5, 0.2284], ["N", 0.5, 0.8333, 0.2284], ["N", 0.5, 0.3333, 0.2284], ["N", 0.6667, 0.6667, 0.2284], ["N", 0.8333, 1.0, 0.2284], ["N", 0.6667, 0.1667, 0.2284], ["N", 0.8333, 0.5, 0.2284], ["N", 0.0, 0.8333, 0.2284], ["N", 1.0, 0.3333, 0.2284], ["H", 0.3333, 1.0, 0.2495], ["H", 0.1667, 0.1667, 0.2495], ["H", 0.3333, 0.5, 0.2495], ["H", 0.5, 0.8333, 0.2495], ["H", 0.6667, 0.6667, 0.2495], ["H", 0.6667, 0.1667, 0.2495], ["H", 0.8333, 0.5, 0.2495], ["H", 0.0, 0.8333, 0.2495], ["H", 1.0, 0.3333, 0.2495], ["O", 0.8817, 0.2731, 0.8113], ["O", 0.9157, 0.4168, 0.6681], ["O", 0.072, 0.8805, 0.6646], ["N", 0.1784, 0.8424, 0.9594], ["O", 0.2265, 0.2805, 0.7323], ["O", 0.0337, 0.8966, 0.9184], ["O", 0.6437, 0.2966, 0.9618], ["O", 0.0104, 0.5252, 0.9625], ["O", 0.9872, 0.3124, 0.9092], ["O", 0.7925, 0.8581, 0.6631], ["O", 0.1297, 0.627, 0.6986], ["Ga", 0.8238, 0.0161, 0.6378], ["Ga", 0.5775, 0.7526, 0.7901], ["O", 0.7286, 0.5052, 0.7326], ["N", 0.0604, 0.1493, 0.7924], ["Ga", 0.1732, 0.4185, 0.7349], ["O", 0.873, 0.1517, 0.8665], ["Ga", 0.7178, 0.7634, 0.8528], ["Si", 0.9487, 0.7831, 0.8291], ["Ga", 0.0328, 0.3153, 0.7914], ["N", 0.4131, 0.8718, 0.912], ["O", 0.4707, 0.9595, 0.8512], ["N", 0.0312, 0.4945, 0.6194], ["Ga", 0.1705, 0.5174, 0.9507], ["Ga", 0.982, 0.1888, 0.9392], ["Ga", 0.4845, 0.8046, 0.8481], ["O", 0.1346, 0.3434, 0.9617], ["Ga", 0.1727, 0.6456, 0.8482], ["Ga", 0.6623, 0.3163, 0.7413], ["Ga", 0.5003, 0.3344, 0.9467], ["O", 0.1768, 0.7963, 0.8702], ["O", 0.3482, 0.6702, 0.6153], ["Ga", 0.8613, 0.8662, 0.9393], ["Ga", 0.7188, 0.48, 0.8401], ["O", 0.6621, 0.7972, 0.9608], ["O", 0.1709, 0.2597, 0.8527], ["O", 0.8915, 0.6166, 0.8274], ["Si", 0.5689, 0.1523, 0.6403], ["O", 0.335, 0.3419, 0.7919], ["O", 0.4588, 0.6796, 0.6694], ["Ga", 0.741, 0.03, 0.8928], ["Ga", 0.8965, 0.9624, 0.7873], ["O", 0.4248, 0.1139, 0.6586], ["O", 0.9391, 0.8266, 0.8618], ["N", 0.575, 0.5935, 0.7712], ["O", 0.2419, 0.1008, 0.6202], ["N", 0.6932, 0.3066, 0.8554], ["Ga", 0.2228, 0.2079, 0.8219], ["N", 0.5412, 0.5076, 0.9611], ["Ga", 0.5058, 0.1423, 0.84], ["O", 0.2113, 0.1645, 0.6683], ["Ga", 0.6455, 0.5448, 0.702], ["N", 0.8291, 0.6288, 0.623], ["O", 0.5606, 0.7243, 0.8272], ["Si", 0.0534, 0.4675, 0.6881], ["Ga", 0.0975, 0.8635, 0.7747], ["Ga", 0.3469, 0.8578, 0.9477], ["Si", 0.5072, 0.4296, 0.7869], ["N", 0.1493, 0.4684, 0.7711], ["Ga", 0.3651, 0.6891, 0.9038], ["Ga", 0.3547, 0.4887, 0.6819], ["O", 0.0015, 0.0254, 0.9615], ["O", 0.1792, 0.5789, 0.9153], ["Ga", 0.511, 0.7057, 0.6336], ["O", 0.7148, 0.9482, 0.783], ["Ga", 0.2434, 0.66, 0.7786], ["Ga", 0.6233, 0.482, 0.6436], ["O", 0.984, 0.0074, 0.6197], ["O", 0.6497, 0.8629, 0.8723], ["Ga", 0.0266, 0.7845, 0.8895], ["Ga", 0.3343, 0.9437, 0.7346], ["Ga", 0.7716, 0.8802, 0.701], ["O", 0.7626, 0.5896, 0.6723], ["Si", 0.5808, 0.6501, 0.942], ["O", 0.8301, 0.8277, 0.8192], ["O", 0.8725, 0.7172, 0.9624], ["O", 0.4242, 0.1282, 0.8782], ["Ga", 0.4239, 0.1274, 0.785], ["Ga", 0.1939, 0.6658, 0.6323], ["Ga", 0.6648, 0.1491, 0.9484], ["Ga", 0.8606, 0.2955, 0.8471], ["N", 0.6681, 0.7127, 0.7205], ["O", 0.3342, 0.6601, 0.8659], ["Ga", 0.0033, 0.4822, 0.8996], ["Ga", 0.9475, 0.1685, 0.6969], ["O", 0.7181, 0.7008, 0.92], ["Ga", 0.0093, 0.6869, 0.9466], ["Ga", 0.4868, 0.645, 0.7391], ["O", 0.4916, 0.042, 0.6156], ["Ga", 0.8646, 0.4796, 0.6365], ["N", 0.4825, 0.4124, 0.6803], ["O", 0.355, 0.1453, 0.8209], ["O", 0.171, 0.8114, 0.616], ["N", 0.9208, 0.8337, 0.7644], ["Ga", 0.738, 0.5632, 0.9028], ["Ga", 0.3589, 0.9377, 0.8827], ["Ga", 0.1661, 0.0648, 0.9379], ["O", 0.1757, 0.464, 0.6655], ["Ga", 0.4092, 0.2144, 0.6888], ["O", 0.5837, 0.4446, 0.8156], ["Ga", 0.6048, 0.2466, 0.891], ["O", 0.2892, 0.8023, 0.6589], ["Si", 0.1247, 0.1455, 0.6377], ["O", 0.5987, 0.3827, 0.9116], ["O", 0.6535, 0.1047, 0.6607], ["Ga", 0.1131, 0.0127, 0.6928], ["N", 0.6602, 0.3305, 0.6278], ["O", 0.5225, 0.3121, 0.7673], ["N", 0.0139, 0.3429, 0.7121], ["O", 0.435, 0.8992, 0.7088], ["O", 0.1609, 0.2919, 0.6192], ["N", 0.3345, 0.172, 0.9565], ["O", 0.119, 0.1781, 0.9148], ["O", 0.2032, 0.7926, 0.7581], ["O", 0.8433, 0.177, 0.6169], ["Ga", 0.0596, 0.2236, 0.8825], ["Ga", 0.7605, 0.675, 0.7519], ["Ga", 0.3245, 0.7236, 0.6912], ["O", 0.7605, 0.241, 0.7557], ["O", 0.9649, 0.0091, 0.7099], ["O", 0.326, 0.6783, 0.9641], ["O", 0.2778, 0.0454, 0.7099], ["N", 0.334, 0.568, 0.7157], ["O", 0.4804, 0.0388, 0.7587], ["O", 0.5203, 0.5426, 0.6218], ["O", 0.2577, 0.7049, 0.8154], ["O", 0.8375, 0.0092, 0.9211], ["Ga", 0.2032, 0.1969, 0.7644], ["O", 0.5719, 0.1273, 0.8057], ["Ga", 0.0156, 0.3258, 0.6377], ["O", 0.7485, 0.0358, 0.7058], ["O", 0.456, 0.6152, 0.9208], ["Ga", 0.6009, 0.0655, 0.6974], ["O", 0.6735, 0.1453, 0.9097], ["O", 0.6625, 0.8626, 0.6181], ["Ga", 0.8858, 0.7617, 0.6522], ["O", 0.5709, 0.2151, 0.7087], ["O", 0.5154, 0.995, 0.9647], ["O", 0.4358, 0.7378, 0.7672], ["O", 0.2445, 0.0522, 0.7673], ["Ga", 0.2531, 0.9475, 0.6438], ["O", 0.0192, 0.475, 0.8607], ["N", 0.9817, 0.1601, 0.6583], ["O", 0.833, 0.1776, 0.9625], ["N", 0.9286, 0.6041, 0.9086], ["O", 0.6878, 0.5895, 0.8667], ["Ga", 0.6599, 0.0886, 0.777], ["O", 0.0929, 0.8718, 0.8132]]}, "definitions": "The barrier for holes is the channel's valence edge less the insulator's, and that for electrons is the insulator's conduction edge less the channel's. By our own rule, the glass's valence edge passes over one filled level for every 20 anions, which in oxides usually puts it 0.2 to 0.7 eV under the highest, and with nitrogen can put it further. Its conduction edge passes over up to as many empty levels that are spread over fewer than ten atoms.", "notes_on_the_results": {"known_limit": "Against 12 measured cases on GaN and SiC, ten of this method's conduction edges were within about 0.8 eV, as often high as low. MgO's was about 3 eV too low, and that of an oxide of Al and Ti 1.5 eV too high. So a change in the barrier for electrons between insulators was no better than predicting none. "}, "run_times": ["r²SCAN and HSE06 on the channel's crystal (4 atoms): 11 s on 16 vCPUs (Intel Xeon).", "melt, quench and vibrations of the glass with PET-MAD, 6 runs (125 atoms): 1,609 to 3,774 s each on 4 vCPUs (AMD EPYC, Intel Xeon).", "r²SCAN relaxation of the glass in the DFT code, 6 runs (125 atoms): 182 to 498 s each on 16 vCPUs (AMD EPYC, Intel Xeon).", "levels of the glass in the DFT code, once with HSE06 and twice with dielectric-dependent PBE0, 6 runs (125 atoms): 555 to 906 s each on 16 vCPUs (AMD EPYC, Intel Xeon).", "melt and quench of the insulator on the channel with PET-MAD, 10 runs (316 atoms): 1,056 to 1,974 s each on 16 vCPUs (AMD EPYC, Intel Xeon).", "r²SCAN relaxation of the stack in the DFT code, 10 runs (406 atoms): 410 to 877 s each on 16 vCPUs (AMD EPYC, Intel Xeon)."]}